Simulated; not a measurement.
{"formula": "Ra2CoB6O12", "space_group": "R-3", "property": "electric field gradients and quadrupole couplings", "method": {"name": "r²SCAN+U (U = 2.3 eV on Co)", "program": "dft", "known_error": "In our tests on 74 crystals, none a known magnet or with a U, 83 quadrupole couplings lay typically 10% from the measured ones, but small ones can be far off, and in four salts with nearly degenerate d orbitals Fe's Mössbauer splittings were mostly 1.6 to 3 times too large."}, "notes": ["The gradients are for atoms at rest. Vzz is the tensor's principal value of largest size. A coupling is the size of eQVzz/h, for the isotope's tabulated quadrupole moment Q (Stone, IAEA, INDC(NDS)-0833, 2021). A site's number counts its element's sites in the structure's order.", "We haven't compared a gradient at Ra with measurement, so the known error doesn't cover it.", "The gradients are those of the magnetic state, whose order, uneven filling of the orbitals or slight distortion can give a site a gradient or an asymmetry that the structure's symmetry forbids. Where it makes a site's atoms differ, the largest is given. An NQR line leaves out the hyperfine field of that order, which would split it.", "The values leave out spin–orbit coupling.", "The remaining notes are on the crystal's structure and ground state.", "Nearly all the compounds of Ra from which the hull is built are copies of like elements' compounds, so a missing competing phase is likelier than usual.", "In our tests on oxides, the gap in r²SCAN with a U missed measured ones by 0.5 eV on average, and was about as often too wide as too narrow.", "r²SCAN+U can choose the wrong magnetic order, or give one to a crystal that really has none."], "caution": "The crystal's structure or ground state is in some doubt; see the notes after the results.", "structure": {"cell": {"a": 7.184, "c": 16.841}, "sites": [["Ra", "6c", 0, 0, 0.2126], ["Co", "3a", 0, 0, 0], ["B", "18f", 0.0582, 0.2222, 0.5896], ["O", "18f", 0.0128, 0.7708, 0.0787], ["O", "18f", 0.0549, 0.2127, 0.41]], "relaxed_in": "r²SCAN+U (U = 2.3 eV on Co)", "starting_structure": "a guess, made by putting other elements into another crystal's structure, with its cell estimated from like compounds, by learned potentials and a fit to DFT's volumes"}, "values": {"sites": {"Ra": {"Vzz_1e21_V_per_m2": 16.2, "asymmetry": 0.03}, "Co": {"Vzz_1e21_V_per_m2": 8.85, "asymmetry": 0.44, "isotope": "59Co", "quadrupole_coupling_size_MHz": 89.9, "highest_NQR_line_MHz": 18.9}, "B": {"Vzz_1e21_V_per_m2": 2.55, "asymmetry": 0.67, "Vzz_axis": "along c", "isotope": "11B", "quadrupole_coupling_size_MHz": 2.5, "highest_NQR_line_MHz": 1.34}, "O1": {"Vzz_1e21_V_per_m2": -6.69, "asymmetry": 0.41, "isotope": "17O", "quadrupole_coupling_size_MHz": 4.14, "highest_NQR_line_MHz": 1.2}, "O2": {"Vzz_1e21_V_per_m2": 7.88, "asymmetry": 0.51, "isotope": "17O", "quadrupole_coupling_size_MHz": 4.88, "highest_NQR_line_MHz": 1.4}}}, "ground_state": {"method": "r²SCAN+U", "program": "dft", "energy_above_hull_meV_per_atom": 0, "magnetic_order": "ferromagnetic", "kind_of_order_is_decided_in_this_method": false}, "notes_on_the_results": {"notes": ["By Löwdin's projections, B's p orbital along the axis of Vzz holds 0.53 electrons, and the two across it 0.63 each on average. These counts move charge from anions to cations, so they compare only between sites with like neighbours, and to about 0.03 electron. In our tests an imbalance of under 0.2 electron followed the gradient poorly.", "The remaining notes are on the crystal's structure and ground state.", "The magnetic order is undecided, since the lowest states are too close to rank with confidence.", "The gap depends on the order: in r²SCAN+U and on the same k-points, another state, with opposed spins and no net moment, has a gap that is 0.05 eV wider.", "The electrons with a U may settle in several states, and this is the lowest that a search found in this cell."]}, "run_times": {"this_property": ["r²SCAN+U single point with electric field gradients (21 atoms, 180 k-points, spin-polarised): 2.0 min on 16 vCPUs (Intel Xeon).", "r²SCAN+U single point (21 atoms, 180 k-points, spin-polarised): 1.9 min on 16 vCPUs (Intel Xeon).", "Together these used 63 vCPU-minutes."]}}